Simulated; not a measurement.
{"formula": "Na3Ca3InP4", "space_group": "P6_3mc", "property": "refractive index and optical absorption", "method": {"name": "r²SCAN by independent particles, moved to HSE06's gap, without excitons, local fields, phonons or spin–orbit coupling", "program": "dft", "known_error": "In our tests on 54 crystals with direct gaps over 1.2 eV, it missed the refractive index measured below the gap by 3% on average, while Abbe numbers were about a quarter too high, and absorption near the edge was often only half the measured."}, "notes": ["The onsets share the error of HSE06's gap. In our tests on 150 semiconductors to which it gave 1 to 4 eV, HSE06 missed the measured gap by 0.3 eV on average, and was up to about 1 eV too narrow in ionic ones.", "The remaining notes are on the crystal's structure and ground state.", "The gap in r²SCAN is typically 20 to 30% too narrow, by our tests."], "caution": "Some of these results are doubtful; see the notes after them.", "values": {"refractive_index_at_long_wavelengths": 2.61, "electronic_permittivity": 6.83, "refractive_index_at_589_nm": 2.94, "refractive_index_at_589_nm_by_polarisation": {"across c": 2.92, "along c": 2.98}, "birefringence_at_long_wavelengths": 0.037, "birefringence_at_589_nm": 0.058, "abbe_number": null, "onset_of_direct_absorption_at_1_per_μm_eV": 1.92, "onset_above_band_gap_eV": 0.27, "onset_of_direct_absorption_at_10_per_μm_eV": 2.91, "direct_absorption_at_589_nm_per_μm": 1.6, "efficiency_of_an_ideal_solar_cell_0.5_μm_thick_by_direct_absorption_percent": 21.4}, "structure": {"cell": {"a": 9.354, "c": 7.103}, "sites": [["Na", "6c", 0.1364, 0.8636, 0], ["Ca", "6c", 0.472, 0.528, 0.3372], ["In", "2b", "1/3", "2/3", 0.7171], ["P", "2b", "1/3", "2/3", 0.0799], ["P", "6c", 0.1862, 0.8138, 0.5988]], "relaxed_in": "r²SCAN", "starting_structure": "a measured one from the Crystallography Open Database"}, "ground_state": {"method": "r²SCAN", "program": "dft", "energy_above_hull_meV_per_atom": 5, "magnetic_order": "none"}, "notes_on_the_results": {"notes": ["Every transition is moved up by 0.36 eV, which makes the least direct gap 1.66 eV, as in HSE06. That is also its band gap.", "The transition across r²SCAN's least direct gap, at Γ, is weak: its Kane energy 2|p|²/m is 0.80 eV, as a mean over polarisations (0.00 across c and 2.4 along c). The first transition at that point whose mean Kane energy is 1 eV or more lies 1.13 eV higher.", "Some polarisation reaches 1 per μm at 1.70 eV, and at 2.67 eV all of them do, a spread of 0.98 eV. By axis, it is first reached at 2.67 eV across c and 1.70 eV along c.", "Up to 9 eV, the mean ε₂, smoothed, has a peak of 13 at 4.3 eV.", "Light of 589 nm lies above the direct gap, so the index there is the real part of a complex one, which we haven't tested and which can change fast with the wavelength. The mean index rises by 0.3063 from 656 to 486 nm, for an Abbe number of 6.3, which doesn't count, since the crystal absorbs at or near those wavelengths.", "Sunlight (AM1.5G) offers 23.8 mA/cm² above the band gap of 1.66 eV, of which a film 500 nm thick on a mirror, with no reflection at its front, absorbs 17.2. With only the radiative loss of a perfect absorber with that gap, a film's efficiency would be 21.4%."]}, "run_times": {"this_property": ["HSE06 single point with band energies (22 atoms, 36 k-points, bands at 1 k-point): 48 s on 32 vCPUs (AMD EPYC).", "r²SCAN single point with independent-particle optics, 2 runs (22 atoms, 36 k-points): 43 s (1 k-point for the optics, 63 empty bands) and 16 min (129 empty bands) on 4 vCPUs (AMD EPYC).", "Together these used 93 vCPU-minutes."]}}